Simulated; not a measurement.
{"formula": "Sr2BiScO6", "space_group": "P2_1/c", "property": "point defect", "of": {"defect": "Li on Sr's site"}, "method": {"name": "HSE06 supercell at one k-point, with the atoms held where r²SCAN left them after a search in PBEsol, and corrected for its size", "program": "VASP 6.6.1, with our DFT code for the band gap and the permittivities, and pydefect 0.10.1 for the correction", "known_error": "Only two deep acceptors' levels were checked, which were 0.06 and 0.13 eV deeper than measured."}, "notes": ["Charges from +3 to −1 were calculated, in a supercell of 80 atoms whose images lie 11.6 Å apart. There, at one mean-value k-point, away from Γ, VASP relaxed twelve defect structures with PBEsol, and then, with r²SCAN, the best at each charge that the defect held. A relaxation stops, often at its first step in the second functional, once it is predicted to gain under 4 meV more in the first or 8 meV in the second, and that gain is counted. One that runs out of steps may have up to 50 meV left. The size correction (after Kumagai and Oba) uses a static permittivity of 19 to 22 by axis.", "In such a compound of Bi, HSE06's gap may be too wide as well as too narrow, and the levels' depths err with it.", "The remaining notes are on the crystal's structure and ground state.", "The gap in r²SCAN is typically 20 to 30% too narrow, by our tests."], "caution": "Some of these results are doubtful; see the notes after them.", "values": {"host_band_gap_eV": 3.71, "stable_charges": [2, 1, -1], "transition_levels": [{"charges": "+2/+1", "above_valence_band_eV": 0.73, "below_conduction_band_eV": 2.98}, {"charges": "+1/-1", "above_valence_band_eV": 1.0, "below_conduction_band_eV": 2.71}]}, "structure": {"cell": {"a": 5.784, "b": 5.827, "c": 10.031, "beta": 125.2}, "sites": [["Sr", "4e", 0.2572, 0.0334, 0.7501], ["Bi", "2a", 0, 0, 0], ["Sc", "2d", 0.5, 0, 0.5], ["O", "4e", 0.1758, 0.0187, 0.2499], ["O", "4e", 0.2512, 0.7135, 0.0391], ["O", "4e", 0.3257, 0.2134, 0.0391]], "relaxed_in": "r²SCAN", "starting_structure": "a calculated one from the Alexandria database"}, "ground_state": {"method": "r²SCAN", "program": "our DFT code", "energy_above_hull_meV_per_atom": 0, "magnetic_order": "none"}, "notes_on_the_results": {"notes": ["VASP then ran HSE06 on five of the defect's structures and on the perfect cell, with the atoms held. Those are the states that were stable in r²SCAN or might become so, and the hybrid hasn't tested any other charge. The valence-band top is the perfect cell's highest level, moved by r²SCAN's step from its k-point to the true top, and the gap of 3.7 eV is HSE06's by our DFT code. These values leave out spin–orbit coupling, which widens the ground state's gap by 0.04 eV.", "As the Fermi level rises through the gap, the defect's charge goes from +2 to +1, then −1. (+2/+1) lies 0.73 eV above the valence-band top and 2.98 eV below the conduction-band bottom. (+1/−1) lies 1.00 eV above the valence-band top and 2.71 eV below the conduction-band bottom. It takes more than one electron at once (negative U), and there the charge 0 lies 0.32 eV higher.", "Counting from the valence-band top, the study from r²SCAN's energies, in the same gap, has (+2/+1) at 0.79 eV; (+1/−1) at 0.86 eV.", "At a charge of −1, it has 4 O at 2.11 to 2.24 Å, where Sr had 8 O at 2.52 to 2.89 Å, and lies 1.0 Å off the site. At a charge of +1, it has 4 O at 2.00 to 2.89 Å, where Sr had 8 O at 2.52 to 2.89 Å, and lies 0.7 Å off the site, and one O atom has moved 1.4 Å off its site. At a charge of +2, with one unpaired electron and 84% of the atoms' spin on two O, it has 3 O at 1.98 to 2.22 Å, where Sr had 8 O at 2.52 to 2.89 Å, and lies 0.9 Å off the site, and one O atom has moved 1.5 Å off its site.", "At a charge of +2, HSE06 leaves a force of 2.7 eV/Å, net of any in the perfect cell, on an atom, so that state might gain up to some tenths of an eV by relaxing.", "Places off the site weren't searched at a charge of −1, and so small an ion may lie lower at one. This Li has no valence electron left to give once the defect's charge is −1, so at +1 the further holes are on the host's atoms, some of which may have formed a new bond. Only the nearest neighbours are listed, so longer bonds may be left out."]}, "run_times": {"this_property": ["Our DFT code, r²SCAN single point (20 atoms, 36 k-points): 10 s on 4 vCPUs (Intel Xeon).", "Our DFT code, HSE06 single point with band energies (20 atoms, 36 k-points, bands at 5 k-points): 91 s on 16 vCPUs (Intel Xeon).", "Our DFT code, r²SCAN single point with band energies (20 atoms, 64 k-points, bands at 4 k-points): 52 s on 4 vCPUs (Intel Xeon).", "Our DFT code, r²SCAN DFPT Γ-point phonons, permittivity and Born charges with their ground state (20 atoms, 60 k-points, 144-point k-mesh for the field's response in a reduced basis): 12 min on 16 vCPUs (Intel Xeon).", "pydefect, finite-size charge corrections, 25 runs: 2 to 4 s each on 4 vCPUs (AMD EPYC), summing to 56 s.", "Its runs, timed or not, include those on the perfect crystal, and the semilocal search for the defect's structures."]}}